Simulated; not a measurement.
{"formula": "CsTlTiF6", "space_group": "P312", "property": "effective masses", "method": {"name": "r²SCAN without spin–orbit coupling or phonons, as the bare bands' conductivity masses, averaged over each edge's carriers at 300 K", "program": "The DFT code and BoltzTraP2 26.3.1"}, "notes": ["A carrier's mass is the harmonic mean over directions.", "The distance to the next band is the least at one k-point, among the states within 0.1 eV of the edge.", "A density-of-states mass gives the effective density of states at 300 K, and can lie under the conductivity mass where a band isn't parabolic.", "Spin–orbit coupling on its heavy atoms can change the masses markedly.", "Values are capped at 50 mₑ. A heavier mass is only rough, and the interpolation's noise can make it far too light.", "Coordinates of k are in the reciprocal axes of the conventional cell.", "The remaining notes are on the crystal's structure and ground state.", "The gap of a halide in r²SCAN is typically 25 to 35% too narrow, by our tests."], "caution": "Some of these results are doubtful; see the notes after them.", "values": {"electron_mass_mₑ": "over 50", "electron_masses_by_direction_mₑ": {"in the ab plane": "over 50", "along c": "over 50"}, "electron_density_of_states_mass_mₑ": 44, "effective_density_of_conduction_states_at_300_K_per_cm3": 7.2e+21, "conduction_bottom_at": "near k = (0, 0, 0.37)", "distance_to_the_next_conduction_band_eV": 0.0, "hole_mass_mₑ": 8.7, "hole_masses_by_direction_mₑ": {"in the ab plane": 6.4, "along c": 30}, "hole_density_of_states_mass_mₑ": 12, "effective_density_of_valence_states_at_300_K_per_cm3": 1e+21, "valence_top_at": "near k = (0.33, 0.33, 0.44)", "distance_to_the_next_valence_band_eV": 1.28}, "structure": {"cell": {"a": 6.453, "c": 5.572}, "sites": [["Cs", "1a", 0, 0, 0], ["Tl", "1d", "1/3", "2/3", 0.5], ["Ti", "1f", "2/3", "1/3", 0.5], ["F", "6l", 0.4271, 0.0942, 0.692]], "relaxed_in": "r²SCAN", "starting_structure": "a calculated one from the Alexandria database"}, "ground_state": {"method": "r²SCAN", "program": "dft", "energy_above_hull_meV_per_atom": 52, "magnetic_order": "none"}, "notes_on_the_results": {"notes": ["Electrons, whose edge lies at a point near k = (0, 0, 0.37): 82 mₑ in the ab plane and 140 along c, with a harmonic mean of 96. Their density-of-states mass, with all bands and valleys, is 43.6 mₑ. At the edge's own wavevector, the next band lies 0.02 eV higher. Among the states within 0.1 eV of the edge, that vertical distance falls to zero."], "on_the_method": {"known_error": "We have no test on bands as narrow as its electrons' and holes', whose masses depend strongly on the functional, and whose real carriers often hop as small polarons."}}, "run_times": {"this_property": ["r²SCAN single point with band energies, 2 runs (9 atoms, 4×4×4 k-mesh): 4 s (bands at 2 k-points) and 8 s (bands at 44 k-points) on 4 vCPUs (AMD EPYC).", "r²SCAN single point with band energies, 3 runs (9 atoms, 4×4×4 k-mesh): from 16 s (bands at 186 k-points) to 31 s (bands at 320 k-points) on 16 vCPUs, summing to 64 s.", "BoltzTraP2, band interpolation and Boltzmann transport (9 atoms, 4 bands, 190 irreducible k-points): 4 s on 4 vCPUs (AMD EPYC).", "Together these used 18 vCPU-minutes."]}}